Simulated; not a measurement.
{"formula": "LiYCdBr6", "space_group": "P-31c", "property": "refractive index and optical absorption", "method": {"name": "r²SCAN+rVV10 by independent particles, moved to HSE06's gap, without excitons, local fields, phonons or spin–orbit coupling", "program": "dft", "known_error": "In our tests on 54 crystals with direct gaps over 1.2 eV, it missed the refractive index measured below the gap by 3% on average, while Abbe numbers were about a quarter too high, and absorption near the edge was often only half the measured."}, "notes": ["The onsets rest on HSE06's gap, which is too narrow in such halides, and leave out excitons, which lower a real edge and so take back part of that error. In our tests on five, that gap lay from 1.5 eV under the measured edge of absorption to 0.3 above it.", "The remaining notes are on the crystal's structure and ground state.", "The gap of a halide in r²SCAN+rVV10 is typically 25 to 35% too narrow, by our tests."], "caution": "Some of these results are doubtful; see the notes after them.", "structure": {"cell": {"a": 6.891, "c": 12.517}, "sites": [["Li", "2b", 0, 0, 0], ["Y", "2c", "1/3", "2/3", 0.25], ["Cd", "2d", "2/3", "1/3", 0.25], ["Br", "12i", -0.0019, 0.3358, 0.1229]], "relaxed_in": "r²SCAN+rVV10", "starting_structure": "a calculated one from the Alexandria database"}, "values": {"refractive_index_at_long_wavelengths": 1.93, "electronic_permittivity": 3.73, "refractive_index_at_589_nm": 1.98, "refractive_index_at_589_nm_by_polarisation": {"across c": 1.99, "along c": 1.97}, "birefringence_at_long_wavelengths": 0.014, "birefringence_at_589_nm": 0.016, "abbe_number": 26, "onset_of_direct_absorption_at_1_per_μm_eV": 4.66, "onset_above_band_gap_eV": 0.17, "onset_of_direct_absorption_at_10_per_μm_eV": 4.87, "direct_absorption_at_589_nm_per_μm": 0, "efficiency_of_an_ideal_solar_cell_0.5_μm_thick_by_direct_absorption_percent": 0.0}, "ground_state": {"method": "r²SCAN+rVV10", "program": "dft", "energy_above_hull_meV_per_atom": 26, "magnetic_order": "none"}, "notes_on_the_results": {"notes": ["Every transition is moved up by 0.64 eV, which makes the least direct gap 4.49 eV, as in HSE06. That is also its band gap.", "The transition across r²SCAN+rVV10's least direct gap, at Γ, is allowed: its Kane energy 2|p|²/m is 1.02 eV, as a mean over polarisations (0.00 across c and 3.0 along c).", "Some polarisation reaches 1 per μm at 4.52 eV, and at 4.69 eV all of them do, a spread of 0.17 eV. By axis, it is first reached at 4.69 eV across c and 4.52 eV along c.", "Up to 11 eV, the mean ε₂, smoothed by 0.1 eV, has peaks of 4.2 at 5.9 eV and 6.1 at 8.4 eV.", "Spin–orbit coupling, which is left out, narrows the band gap by 0.10 eV, and may move the onsets by as much."]}, "run_times": {"this_property": ["HSE06 single point with band energies (18 atoms, 12 k-points, bands at 4 k-points): 28 s on 16 vCPUs (Intel Xeon).", "r²SCAN+rVV10 single point with independent-particle optics (18 atoms, 48 k-points, 177 bands, k·p interpolation between the k-points): 3.0 min on 4 vCPUs (Intel Xeon).", "r²SCAN+rVV10 single point with independent-particle optics (18 atoms, 48 k-points, 1 k-point for the optics, 55 empty bands): 56 s on 4 vCPUs (Intel Xeon).", "Together these used 23 vCPU-minutes."]}}